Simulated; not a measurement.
{"film": "amorphous In₂O₃", "defect": "one added H", "method": "Plane-wave PAW DFT in VASP 6.6.1, with the potentials In_d, Ga_d_GW, Zn, O and H, at 450 eV, in a periodic amorphous cell of about 72 metal atoms, made self-consistent at the one k-point (¼, ¼, ¼). Each run begins with a rough one in PBEsol, which in a charged cell gives a BRMIX warning, as it starts from neutral atoms. Every run is a single point at a structure that r²SCAN relaxed in our DFT code, in a cell that a learned potential had quenched. A defect's structure is a minimum from a search about one site. It needn't be the lowest there, nor its charge the stable one. The cell has one defect for about 100 O, and a uniform background cancels any charge. Its O are matched to the perfect film's by the least movement, which also names any vacant site, and a distance from the defect is from the nearest of that site and its H. r²SCAN and LAK are meta-GGAs, and HSE06 is a screened hybrid. A shift is a core electron's binding energy, as XPS sees it, less its element's mean in the perfect cell. An initial-state shift has no hole, and is that of the depth of r²SCAN's 1s level, for the metals too. A shift with the hole comes from the cost in total energy of taking an electron from one atom's O 1s, In 3d, Ga 2p or Zn 2p shell and out of the cell, while the valence electrons relax, without spin, and the atoms and the other core electrons are held. That cost less the 1s level's depth is set against its mean over eight O, or two atoms of that metal, drawn at random from the perfect cell, and the difference is added to the initial-state shift. A defect's cell is aligned with the perfect one on the levels of the half of the atoms that lie furthest from the defect. The atoms described are any hydroxyl's O, the nearest metal to any H on metal and, where electrons are trapped, the nearby metal or pair of metals whose spheres gain most s electrons in r²SCAN. Beside an H, those must also match the metals that hold the electrons in our DFT code. If that leaves no O or no metal, the most changed one is added, which is that within 4 Å whose 1s level the defect moves most, up or down. In, Ga and Zn count as bonded to O within 2.65, 2.35 and 2.5 Å, and to H within 2.45, 2.2 and 2.25, and H to O within 1.3.", "film's_making": "The film is modelled by 7 cubic, periodic and stoichiometric cells of 180 atoms, with no surface and no hydrogen of their own. A learned potential cooled each from a melt, at 30 K/ps from 1,900 to 700 K, at no pressure. Most compositions were cooled more slowly, but those like this one then tend to crystallise. 5 more of this film's cells were dropped for beginning to crystallise. r²SCAN relaxed the cells to zero pressure, though a cube keeps a shear stress of about 1 GPa, and aged them: it put a vacancy (neutral, and +2) or a proton at each O, or a hydride beside each metal atom, relaxed, undid that and relaxed again, and kept any form that was over 0.04 eV lower with no O–O or metal–metal bond. A wider search can still find lower ones. A sputtered or ALD film isn't made so, and its structure may differ.", "known_errors": "An initial-state shift can have the wrong sign beside a defect: in our first 450 or so defects, r²SCAN's hole added 0.4 to 1.0 eV at a hydroxyl, and took 0.3 to 1.0 eV from a metal with trapped electrons, 0.2 ± 0.1 from a hydride's metal and 0.1 ± 0.2 from an O beside a vacancy. Beside a charged defect that was alone, with no free carriers, the shifts would be roughly 0.2 eV higher for each positive charge and lower for each negative one, which can be 100% of them, and that isn't added. The few drawn atoms leave the zero of the shifts with a hole unsure by about 0.04 eV, or 8% of a shift of 0.5 eV. In five defects' cells, a cutoff of 600 eV or four k-points moved r²SCAN's shifts by at most 0.01 eV, or 2% of their mean size. Between gases, such shifts were within about 5% of those of PySCF with all electrons, though each metal had only two or three gases. No larger cell was tried, and no second code has repeated a film.", "lab_check": "Against hydroxyls' measured O 1s shifts in eight crystalline hydroxides and oxyhydroxides, r²SCAN's were 14% (0.16 eV) off on average, mostly too small, which passes our bar of 25%. LAK's and HSE06's were 12% off. In amorphous InGaZnO₄, ZnGa₂O₄ and ZnAl₂O₄, seven separations of O 1s from a metal's line, less the same in that metal's own oxide, were 92% (0.23 eV) off in r²SCAN, which misses that bar, though the sources themselves scatter by 0.1 to 0.3 eV. The shifts of metal–metal bonds in GaSe and InSe had the right sign and were 33% too small, but are too few for a test. No shift at a vacancy or a hydride was checked.", "series": "XPS shifts: added H atoms in amorphous In₂O₃", "cell": {"name": "cell 6, site 162, from a search of the whole cell", "atoms_with_no_defect": "In72 O108", "side_Å": 13.45, "film's_density_g/cm³": 6.77}, "charge": "−1", "hydrogen_is": "a hydroxyl", "atoms_within_4_Å_of_the_defect_or_described_below,_by_their_numbers_in_this_cell,_xyz_in_Å": "H 180: 0.00 0.00 0.00; O 151: 0.05 0.98 0.11; O 129: -0.45 -1.62 -0.48; In 7: -1.53 -0.25 -1.76; In 65: -1.46 -1.60 1.41; In 53: 2.01 1.16 1.30; O 120: 2.56 -0.70 0.54; O 103: -2.74 -0.28 -0.01; O 105: -1.65 0.25 2.41; In 18: -1.01 2.30 1.52; In 64: 1.45 -2.59 0.21; O 132: 2.40 1.81 -0.63; In 44: 0.47 2.70 -1.47; O 174: -0.73 1.45 -2.67; O 144: 0.34 -2.57 2.07; In 33: 2.96 -0.04 -1.63; O 162: 0.71 1.92 2.75; O 78: 2.06 -2.21 -1.78; O 124: 0.07 3.76 0.34; O 97: -0.87 -1.25 -3.55; O 123: 1.89 0.16 -3.39; In 68: -3.20 2.94 -0.43", "about_this_form": ["Unlike most, this form came from a search of the whole cell, and its H lies within 3.5 Å of the site.", "Its H is bonded as at charge +1, and metals nearby trap the two further electrons. Except in Ga-rich films with no In, such forms nearly always lie over their site's form at +1 in HSE06, even with the Fermi level at the conduction edge.", "The film doesn't go back once this defect is undone, so its changes include a lasting rearrangement."], "atoms": [{"line": "O 1s of atom 151", "is": "a hydroxyl's O", "neighbours_(and_how_many_O_each_metal_has)": "In at 2.21 Å (5 O), In at 2.30 Å (5 O), In at 2.37 Å (6 O); H at 0.988 Å", "from_the_defect_Å": 0.99, "in_the_perfect_film": "In at 2.16 Å (6 O), In at 2.18 Å (6 O), In at 2.26 Å (6 O), In at 2.36 Å (5 O)", "moved_from_there_Å": 0.23, "initial-state_shift_in_r²SCAN_eV": 0.68, "of_which_the_change_from_the_perfect_film_eV": 0.93, "shift_with_the_hole_eV": {"r²SCAN": 1.27, "LAK": 1.42, "HSE06": 1.25}}, {"line": "In 3d of atom 68", "is": "a metal with a share of the trapped electrons", "neighbours": "O at 2.05, 2.13 and 2.23 Å; nearest metal In at 3.00 Å", "from_the_defect_Å": 4.37, "in_the_perfect_film": "O at 2.03, 2.08, 2.15, 2.16 and 2.31 Å; nearest metal In at 3.15 Å", "moved_from_there_Å": 0.91, "s_electrons_gained_in_r²SCAN": 0.16, "initial-state_shift_in_r²SCAN_eV": 0.78, "of_which_the_change_from_the_perfect_film_eV": 0.29, "shift_with_the_hole_eV": {"r²SCAN": 0.15, "LAK": 0.14, "HSE06": 0.16}}, {"line": "In 3d of atom 18", "is": "a metal with a share of the trapped electrons", "neighbours": "O at 2.14, 2.17, 2.19, 2.21 and 2.32 Å; nearest metal In at 3.00 Å", "from_the_defect_Å": 2.94, "in_the_perfect_film": "O at 2.13, 2.16, 2.16, 2.19, 2.19 and 2.32 Å; nearest metal In at 3.10 Å", "moved_from_there_Å": 0.22, "s_electrons_gained_in_r²SCAN": 0.06, "initial-state_shift_in_r²SCAN_eV": 0.49, "of_which_the_change_from_the_perfect_film_eV": 0.42, "shift_with_the_hole_eV": {"r²SCAN": 0.04, "LAK": 0.02, "HSE06": 0.02}}], "other_atoms_within_4_Å": {"columns": "the atom (and its neighbours), its distance from the defect in Å, its initial-state shift in r²SCAN, and the change in that from the perfect film, in eV", "rows": ["O 129 (In4) 1.75 -0.02 -0.25", "In 7 (5 O, was 6 O) 2.34 0.12 0.09", "In 65 (5 O, was 4 O) 2.59 0.41 -0.18", "In 53 (5 O) 2.66 0.46 0.11", "O 120 (In4) 2.71 0.51 0.02", "O 103 (In4) 2.75 0.19 -0.24", "O 105 (In4) 2.93 0.43 -0.02", "In 64 (6 O, was 5 O) 2.98 -0.13 -0.38", "O 132 (In4) 3.07 -0.08 0.07", "In 44 (6 O) 3.11 0.26 0.18", "O 174 (In4) 3.13 0.09 0.25", "O 144 (In4, was In3) 3.31 0.12 0.08", "In 33 (6 O) 3.38 0.25 0.02", "O 162 (In4) 3.42 0.25 -0.03", "O 78 (In4) 3.51 0.14 -0.13", "O 124 (In4) 3.78 0.24 0.05", "O 97 (In4) 3.86 0.14 0.14", "O 123 (In3) 3.88 -0.44 -0.01"]}, "initial-state_shifts_in_r²SCAN_of_the_cell's_107_O_other_than_a_hydroxyl's": {"mean_change_from_the_perfect_film_of_the_12_within_4_Å_eV": -0.01, "greatest_eV": {"here": 0.83, "at_the_same_sites_in_the_perfect_film": 0.74}, "number_over_+0.8_eV": {"here": 1, "at_the_same_sites_in_the_perfect_film": 0}}, "rough_addition_to_the_shifts_beside_the_defect_if_it_were_alone,_with_no_background_or_free_carriers,_as_a_point_charge_in_the_film's_calculated_static_permittivity_eV": -0.16, "mean_seconds_for_one_hole_on_16_vCPUs,_with_the_last_two_starting_from_r²SCAN's_orbitals": {"the start in PBEsol": 295, "r²SCAN": 377, "LAK": 496, "HSE06": 2061}, "run_times": ["r²SCAN ground state, with core levels and field gradients, in VASP, 2 runs (180 to 181 atoms): 490 to 550 s each on 16 vCPUs (AMD EPYC, Intel Xeon).", "single points with a core hole in r²SCAN, then LAK, then HSE06, in VASP, 3 runs (181 atoms): 2,547 to 4,179 s each on 16 vCPUs (AMD EPYC, Intel Xeon).", "LAK ground state, with core levels and field gradients, in VASP (181 atoms): 926 s on 16 vCPUs (AMD EPYC).", "HSE06 ground state, with core levels and field gradients, in VASP (181 atoms): 3,449 s on 16 vCPUs (AMD EPYC)."]}